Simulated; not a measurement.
{"formula": "Na4Sn2Si3O12", "space_group": "R-3c", "property": "spin–orbit splittings at the band edges", "method": {"name": "r²SCAN with spin–orbit coupling", "program": "dft", "known_error": "In our tests on 11 semiconductors with no atom heavier than tellurium, r²SCAN's split-off energies were typically 5% under the measured ones (in Carrier and Wei, arXiv:cond-mat/0403409), while its gaps are usually too narrow, and its spin splittings have had only one test against measurement (Sakano et al., arXiv:1205.3005)."}, "notes": ["The bands, and so the gap, were made self-consistent with spin–orbit coupling, with no atom moved.", "The crystal has an inversion, which with time reversal keeps every level twofold, so no band's spins are split.", "The remaining notes are on the crystal's structure and ground state.", "The gap in r²SCAN is typically 20 to 30% too narrow, by our tests."], "structure": {"cell": {"a": 9.07, "c": 21.816}, "sites": [["Na", "6b", 0, 0, 0], ["Na", "18e", 0.3686, 0, 0.25], ["Sn", "12c", 0, 0, 0.1456], ["Si", "18e", 0.7054, 0, 0.25], ["O", "36f", 0.0203, 0.1839, 0.4157], ["O", "36f", 0.024, 0.2066, 0.689]], "relaxed_in": "r²SCAN", "starting_structure": "a calculated one from the Materials Project"}, "values": {"r²SCAN_gap_without_the_coupling_eV": 4.11, "r²SCAN_gap_with_the_coupling_eV": 4.11, "valence_top_at": "Γ", "conduction_bottom_at": "Γ", "valence_spin_splitting_meV": 0, "valence_spin_splitting_coefficient_α_eV_Å": 0, "conduction_spin_splitting_meV": 0, "conduction_spin_splitting_coefficient_α_eV_Å": 0}, "ground_state": {"method": "r²SCAN", "program": "dft", "energy_above_hull_meV_per_atom": 5, "magnetic_order": "none"}, "notes_on_the_results": {"notes": ["Without the coupling, neither edge is a threefold level that lies clear of the other bands, so no split-off energy is given."]}, "run_times": {"this_property": ["r²SCAN+SOC single point with band energies (42 atoms, 3×3×3 k-mesh, with a search for the band edges over many further k-points): 20 s on 16 vCPUs (AMD EPYC)."]}}